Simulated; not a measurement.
{"formula": "K2Sn2Se5", "space_group": "C2/c", "property": "effective masses", "method": {"name": "r²SCAN+rVV10 without spin–orbit coupling or phonons, as the bare bands' conductivity masses, averaged over each edge's carriers at 300 K", "program": "The DFT code and BoltzTraP2 26.3.1", "known_error": "In our tests against HSE06 with spin–orbit coupling, r²SCAN's mean masses were 8% off for the electrons of 12 semiconductors and 13% off for the holes of nine, which were mostly too light."}, "notes": ["A carrier's mass is the harmonic mean over directions.", "The distance to the next band is the least at one k-point, among the states within 0.1 eV of the edge.", "Coordinates of k are in the reciprocal axes of the conventional cell.", "The remaining notes are on the crystal's structure and ground state.", "The gap in r²SCAN+rVV10 is typically 20 to 30% too narrow, by our tests."], "values": {"electron_mass_mₑ": 0.5, "electron_masses_by_direction_mₑ": {"along c": 0.23, "normal to the bc plane": 0.95, "along b": 1.8}, "electron_density_of_states_mass_mₑ": 0.87, "effective_density_of_conduction_states_at_300_K_per_cm3": 2e+19, "conduction_bottom_at": "Γ", "distance_to_the_next_conduction_band_eV": 0.03, "hole_mass_mₑ": 1.2, "hole_masses_by_direction_mₑ": {"at 17° from c": 0.55, "along b": 2.5, "at 17° from the normal to the bc plane": 2.8}, "hole_density_of_states_mass_mₑ": 1.8, "effective_density_of_valence_states_at_300_K_per_cm3": 5.9e+19, "valence_top_at": "zone-boundary point k = (1, 0, 0)", "distance_to_the_next_valence_band_eV": 0.06}, "structure": {"cell": {"a": 11.564, "b": 8.068, "c": 12.033, "beta": 108.19}, "sites": [["K", "8f", 0.2331, 0.1656, 0.3193], ["Sn", "8f", 0.0946, 0.3453, 0.941], ["Se", "4e", 0, 0.8282, 0.25], ["Se", "8f", 0.0205, 0.3622, 0.1219], ["Se", "8f", 0.1948, 0.042, 0.0394]], "relaxed_in": "r²SCAN+rVV10", "starting_structure": "a calculated one from the Materials Project"}, "ground_state": {"method": "r²SCAN+rVV10", "program": "dft", "energy_above_hull_meV_per_atom": 0, "magnetic_order": "none"}, "run_times": {"this_property": ["r²SCAN+rVV10 single point with band energies, 6 runs (18 atoms, 24 k-points): from 15 s (bands at 30 k-points) to 78 s (bands at 320 k-points) on 16 vCPUs (AMD EPYC), summing to 4.7 min.", "BoltzTraP2, band interpolation and Boltzmann transport (18 atoms, 7 bands, 739 irreducible k-points): 16 s on 4 vCPUs (AMD EPYC).", "Together these used 75 vCPU-minutes."]}}